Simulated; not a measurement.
{"formula": "Hf3Ni4Bi2Sb2", "space_group": "I-42m", "property": "orbital make-up of the electronic states", "method": {"name": "r²SCAN, with Löwdin's projections of the states", "program": "our DFT code", "known_error": "In our tests on 61 crystals, our DFT code and VASP agreed within 0.05 eV on a centre and 1 point on a share nine times in ten, but another choice of orbitals often changes a share by 10 to 60% of itself, and typically moves a centre by 0.1 eV, or by 0.3 for an early metal's d and 0.7 for a metal's p."}, "notes": ["Our DFT code projects the states on free atoms' orbitals, made orthogonal by Löwdin's method, and our own script averages over energy, so counts and shares are approximate.", "A shell's centre is the mean energy of the middle 80% of its filled states, over all its element's atoms, and its marks are the means around their 10% and 90% points. Its count includes its share of the bonds, so a formally empty shell has one too.", "Energies are from the valence-band top, and states are counted down to −12 eV, or −17 for Hf 5d, Bi 6s, Bi 6p, Sb 5s and Sb 5p. A shell may have gaps between its marks, so its centre is a mean and needn't be a level. Weight in a distant band can pull a mark far out, and the centre too.", "The shares of the highest filled and the lowest empty state are means over any states that are degenerate with them. Those within 0.3 eV can differ, since a flatter band nearby can outweigh that state.", "The rest of the states lies in shells that aren't named, such as most elements' outer s, or in no orbital, as between the atoms. Most metals' empty p shells aren't projected on, so their neighbours' counts and shares take in part of that weight.", "These states are calculated without spin–orbit coupling, which would split Bi 6p, Hf 5d and Sb 5p.", "The remaining notes are on the crystal's structure and ground state.", "Without spin–orbit coupling, the gap in r²SCAN of a compound of Pb, Bi or Po can be far wider than the real one, as it is in PbTe and Bi₂Te₃."], "structure": {"cell": {"a": 6.09, "c": 12.142}, "sites": [["Hf", "2a", 0, 0, 0], ["Hf", "4d", 0, 0.5, 0.25], ["Ni", "8i", 0.2375, 0.2375, 0.1335], ["Bi", "4c", 0, 0.5, 0], ["Sb", "4e", 0, 0, 0.2618]], "relaxed_in": "r²SCAN", "starting_structure": "a calculated one from the Open Quantum Materials Database"}, "values": {"filled_shells": {"Hf 5d": {"electrons_per_atom": 3.1, "centre_eV": -2.56, "lower_mark_eV": -6.8, "upper_mark_eV": -0.5}, "Ni 3d": {"electrons_per_atom": 8.9, "centre_eV": -2.13, "lower_mark_eV": -3.4, "upper_mark_eV": -1.1}, "Bi 6s": {"electrons_per_atom": 1.6, "centre_eV": -11.36, "lower_mark_eV": -11.9, "upper_mark_eV": -8.4}, "Bi 6p": {"electrons_per_atom": 3.7, "centre_eV": -2.99, "lower_mark_eV": -5.3, "upper_mark_eV": -0.8}, "Sb 5s": {"electrons_per_atom": 1.5, "centre_eV": -10.14, "lower_mark_eV": -10.7, "upper_mark_eV": -6.6}, "Sb 5p": {"electrons_per_atom": 3.7, "centre_eV": -3.59, "lower_mark_eV": -5.5, "upper_mark_eV": -0.9}}, "shares_within_0.3_eV_of_the_valence_band_top_percent": {"Hf 5d": 50, "Bi 6p": 24, "Ni 3d": 14, "Sb 5p": 4, "the rest": 8}, "shares_within_0.3_eV_of_the_conduction_band_bottom_percent": {"Ni 3d": 38, "Hf 5d": 37, "Sb 5p": 10, "Bi 6p": 6, "Bi 6s": 2, "the rest": 6}, "shares_of_the_highest_filled_state_percent": {"Bi 6p": 41, "Hf 5d": 39, "Ni 3d": 11, "the rest": 9}, "shares_of_the_lowest_empty_state_percent": {"Ni 3d": 46, "Hf 5d": 27, "Sb 5p": 12, "Bi 6s": 5, "Sb 5s": 1, "the rest": 9}}, "ground_state": {"method": "r²SCAN", "program": "our DFT code", "energy_above_hull_meV_per_atom": 0, "magnetic_order": "none"}, "run_times": {"this_property": ["Our DFT code, r²SCAN single point with density of states (11 atoms, 6×6×6 k-mesh, 10×10×10 k-mesh for the density of states): 42 s on 16 vCPUs (AMD EPYC)."]}}